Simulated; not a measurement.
{"formula": "Rb2ThI5Cl", "space_group": "I4mm", "property": "orbital make-up of the electronic states", "method": {"name": "r²SCAN+rVV10, with Löwdin's projections of the states", "program": "our DFT code", "known_error": "In our tests on 61 crystals, our DFT code and VASP agreed within 0.05 eV on a centre and 1 point on a share nine times in ten, but another choice of orbitals often changes a share by 10 to 60% of itself, and typically moves a centre by 0.1 eV, or by 0.3 for an early metal's d and 0.7 for a metal's p."}, "notes": ["Our DFT code projects the states on free atoms' orbitals, made orthogonal by Löwdin's method, and our own script averages over energy, so counts and shares are approximate.", "A shell's centre is the mean energy of the middle 80% of its filled states, over all its element's atoms, and its marks are the means around their 10% and 90% points. Its count includes its share of the bonds, so a formally empty shell has one too.", "Energies are from the valence-band top, and states are counted down to −12 eV, or −17 for Rb 4p, Th 6d, I 5p and Cl 3p. A shell may have gaps between its marks, so its centre is a mean and needn't be a level. Weight in a distant band can pull a mark far out, and the centre too.", "The shares of the highest filled and the lowest empty state are means over any states that are degenerate with them. Those within 0.3 eV can differ, since a flatter band nearby can outweigh that state.", "In reality the 5f states of Th are much changed by spin–orbit coupling and by correlation, which are left out, so their figures are only a rough guide.", "The rest of the states lies in shells that aren't named, such as most elements' outer s, or in no orbital, as between the atoms. Most metals' empty p shells aren't projected on, so their neighbours' counts and shares take in part of that weight.", "The d shell of Th is wide enough to take in part of the neighbours' states, so its weight in the filled states can be too high.", "The f shell of Th is empty in the free atom, so its count is mixed in from other states, and its weight in the filled states depends much on the projection.", "r²SCAN puts the empty f levels of Th too low, so their share of the lowest empty states can be too high.", "These states are calculated without spin–orbit coupling, which would split I 5p, Rb 4p, Th 5f and Th 6d.", "The remaining notes are on the crystal's structure and ground state.", "The gap of a halide in r²SCAN+rVV10 is typically 25 to 35% too narrow, by our tests.", "With spin–orbit coupling a gap in r²SCAN+rVV10 is usually too narrow, so it needn't be nearer the real one than the gap without."], "values": {"filled_shells": {"Rb 4p": {"electrons_per_atom": 6.0, "centre_eV": -10.49, "lower_mark_eV": -10.5, "upper_mark_eV": -10.4}, "Th 6d": {"electrons_per_atom": 2.3, "centre_eV": null, "lower_mark_eV": null, "upper_mark_eV": -1.2}, "Th 5f": {"electrons_per_atom": 0.7, "centre_eV": -1.11, "lower_mark_eV": -3.2, "upper_mark_eV": -0.4}, "I 5p": {"electrons_per_atom": 5.4, "centre_eV": -1.35, "lower_mark_eV": -2.5, "upper_mark_eV": -0.4}, "Cl 3p": {"electrons_per_atom": 5.4, "centre_eV": -2.66, "lower_mark_eV": -3.2, "upper_mark_eV": -1.5}}, "shares_within_0.3_eV_of_the_valence_band_top_percent": {"I 5p": 95, "Th 5f": 2, "Cl 3p": 1, "Th 6d": 1, "the rest": 1}, "shares_within_0.3_eV_of_the_conduction_band_bottom_percent": {"Th 5f": 74, "Th 6d": 17, "I 5p": 3, "the rest": 5}, "shares_of_the_highest_filled_state_percent": {"I 5p": 95, "Th 5f": 3, "Cl 3p": 1, "the rest": 1}, "shares_of_the_lowest_empty_state_percent": {"Th 6d": 75, "I 5p": 12, "Th 5f": 2, "the rest": 12}}, "structure": {"cell": {"a": 8.458, "c": 11.13}, "sites": [["Rb", "4b", 0, 0.5, 0], ["Th", "2a", 0, 0, 0.2438], ["I", "2a", 0, 0, 0.5161], ["I", "8c", 0.2435, 0.2435, 0.7549], ["Cl", "2a", 0, 0, 0.0073]], "relaxed_in": "r²SCAN+rVV10", "starting_structure": "a calculated one from the Alexandria database"}, "ground_state": {"method": "r²SCAN+rVV10", "program": "our DFT code", "energy_above_hull_meV_per_atom": 42, "magnetic_order": "none"}, "notes_on_the_results": {"notes": ["Part of Th 6d lies far down, among the s bands, which pull its lower mark down to −11.7 eV, and can pull its centre too, which comes out at −3.17 eV, so neither is given as a value.", "The highest energy at which Rb 4p holds most of the states is −10.43 eV, and the next band begins 6.90 eV above that."]}, "run_times": {"this_property": ["Our DFT code, r²SCAN+rVV10 single point with density of states (9 atoms, 5×5×5 k-mesh, 10×10×10 k-mesh for the density of states): 60 s on 16 vCPUs (Intel Xeon)."]}}